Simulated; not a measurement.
{"formula": "Cd4BeS5", "space_group": "I-4", "property": "shifts of the vibrations at Γ with pressure", "method": {"name": "harmonic modes at Γ, from force constants by perturbation theory in r²SCAN, in cells with 2% less and more volume, with the shape and atoms relaxed", "program": "The DFT code, with our own scripts for the modes and their slopes", "known_error": "In our tests on 14 insulators without moments, half of 62 measured slopes, all under 10 cm⁻¹ per GPa, were met within 0.4, and nine in ten within 1.1."}, "notes": ["A Grüneisen parameter is −d ln ν/d ln V, and a slope is that times the frequency over the bulk modulus, both at zero pressure and 0 K.", "In our tests, two codes' Grüneisen parameters differed by up to 0.15 for lines above 170 cm⁻¹, and mostly by up to 0.4 for those from 90 to 150, and none under 90 was compared. For a line near 90 cm⁻¹ that pressure softens fast, they were −5.9 and −4.4.", "Polar modes are taken at their transverse frequencies.", "The remaining notes are on the crystal's structure and ground state.", "The gap in r²SCAN is typically 20 to 30% too narrow, by our tests."], "structure": {"cell": {"a": 8.922, "c": 5.691}, "sites": [["Cd", "8g", 0.1045, 0.2902, 0.4999], ["Be", "2a", 0, 0, 0], ["S", "2c", 0, 0.5, 0.25], ["S", "8g", 0.0837, 0.8217, 0.786]], "relaxed_in": "r²SCAN", "starting_structure": "a calculated one, made by putting other elements into a structure from the Materials Project or the Crystallography Open Database and relaxing it with the learned potential PET-OMat"}, "values": {"highest_mode_slope_cm-1_per_GPa": 14.7, "highest_mode_gruneisen_parameter": 2.04, "least_gruneisen_parameter_of_modes_from_50_cm-1": -0.8, "modes": [{"frequency_cm-1": 63, "symmetry": "A", "allowed_in": "Raman", "gruneisen_parameter": -0.7, "slope_cm-1_per_GPa": -0.7, "kinetic_energy_and_motion": "Cd 89%"}, {"frequency_cm-1": 65, "symmetry": "B", "allowed_in": "Raman and infrared", "gruneisen_parameter": -0.4, "slope_cm-1_per_GPa": -0.4, "kinetic_energy_and_motion": "Cd 89%"}, {"frequency_cm-1": 69, "symmetry": "E", "allowed_in": "Raman and infrared", "gruneisen_parameter": -0.8, "slope_cm-1_per_GPa": -0.8, "kinetic_energy_and_motion": "Cd 88%"}, {"frequency_cm-1": 74, "symmetry": "A", "allowed_in": "Raman", "gruneisen_parameter": -0.3, "slope_cm-1_per_GPa": -0.3, "kinetic_energy_and_motion": "Cd 90%"}, {"frequency_cm-1": 93, "symmetry": "E", "allowed_in": "Raman and infrared", "gruneisen_parameter": 0.3, "slope_cm-1_per_GPa": 0.4, "kinetic_energy_and_motion": "Cd 88%"}, {"frequency_cm-1": 102, "symmetry": "B", "allowed_in": "Raman and infrared", "gruneisen_parameter": 0.4, "slope_cm-1_per_GPa": 0.6, "kinetic_energy_and_motion": "Cd 89%"}, {"frequency_cm-1": 134, "symmetry": "A", "allowed_in": "Raman", "gruneisen_parameter": 1.0, "slope_cm-1_per_GPa": 1.9, "kinetic_energy_and_motion": "Cd 99%"}, {"frequency_cm-1": 202, "symmetry": "E", "allowed_in": "Raman and infrared", "gruneisen_parameter": 1.51, "slope_cm-1_per_GPa": 4.6, "kinetic_energy_and_motion": "S 65%, Cd 29%; shifts BeS₄ groups"}, {"frequency_cm-1": 208, "symmetry": "B", "allowed_in": "Raman and infrared", "gruneisen_parameter": 1.56, "slope_cm-1_per_GPa": 4.9, "kinetic_energy_and_motion": "S 65%, Cd 29%; shifts BeS₄ groups"}, {"frequency_cm-1": 254, "symmetry": "A", "allowed_in": "Raman", "gruneisen_parameter": 1.53, "slope_cm-1_per_GPa": 5.9, "kinetic_energy_and_motion": "S 87%; turns BeS₄ groups"}, {"frequency_cm-1": 263, "symmetry": "E", "allowed_in": "Raman and infrared", "gruneisen_parameter": 1.41, "slope_cm-1_per_GPa": 5.6, "kinetic_energy_and_motion": "S 90%; turns BeS₄ groups"}, {"frequency_cm-1": 264, "symmetry": "B", "allowed_in": "Raman and infrared", "gruneisen_parameter": 1.28, "slope_cm-1_per_GPa": 5.1, "kinetic_energy_and_motion": "S 92%; stretches Cd–S"}, {"frequency_cm-1": 273, "symmetry": "E", "allowed_in": "Raman and infrared", "gruneisen_parameter": 1.25, "slope_cm-1_per_GPa": 5.1, "kinetic_energy_and_motion": "S 93%; stretches Cd–S"}, {"frequency_cm-1": 286, "symmetry": "B", "allowed_in": "Raman and infrared", "gruneisen_parameter": 1.37, "slope_cm-1_per_GPa": 5.9, "kinetic_energy_and_motion": "S 90%; stretches Cd–S"}, {"frequency_cm-1": 290, "symmetry": "B", "allowed_in": "Raman and infrared", "gruneisen_parameter": 1.19, "slope_cm-1_per_GPa": 5.2, "kinetic_energy_and_motion": "S 95%; bends BeS₄ groups"}, {"frequency_cm-1": 302, "symmetry": "E", "allowed_in": "Raman and infrared", "gruneisen_parameter": 1.31, "slope_cm-1_per_GPa": 6.0, "kinetic_energy_and_motion": "S 92%; stretches Cd–S"}, {"frequency_cm-1": 302, "symmetry": "A", "allowed_in": "Raman", "gruneisen_parameter": 1.46, "slope_cm-1_per_GPa": 6.6, "kinetic_energy_and_motion": "S 91%; bends BeS₄ groups"}, {"frequency_cm-1": 318, "symmetry": "A", "allowed_in": "Raman", "gruneisen_parameter": 1.44, "slope_cm-1_per_GPa": 6.9, "kinetic_energy_and_motion": "S 99%; stretches Be–S symmetrically"}, {"frequency_cm-1": 473, "symmetry": "B", "allowed_in": "Raman and infrared", "gruneisen_parameter": 2.01, "slope_cm-1_per_GPa": 14.4, "kinetic_energy_and_motion": "Be 88%; stretches Be–S antisymmetrically"}, {"frequency_cm-1": 479, "symmetry": "E", "allowed_in": "Raman and infrared", "gruneisen_parameter": 2.04, "slope_cm-1_per_GPa": 14.7, "kinetic_energy_and_motion": "Be 88%; stretches Be–S antisymmetrically"}], "bulk_modulus_GPa": 66, "percent_change_of_axes_for_1_percent_of_volume": {"a": 0.35, "c": 0.3}}, "ground_state": {"method": "r²SCAN", "program": "dft", "energy_above_hull_meV_per_atom": 25, "magnetic_order": "none"}, "notes_on_the_results": {"notes": ["A separate calculation of its harmonic spectrum, by frozen waves, found no imaginary mode at its own wavevectors."]}, "run_times": {"this_property": ["r²SCAN relaxation in a fixed cell, 5 runs (10 atoms, 180 k-points): from 7 s (1 step) to 12 s (3 steps) on 16 vCPUs (AMD EPYC), summing to 47 s.", "r²SCAN DFPT Γ-point phonons with their ground state, 3 runs (10 atoms, 81 k-points): 22 to 24 s each on 16 vCPUs (AMD EPYC), summing to 68 s.", "Together these used 31 vCPU-minutes."]}}